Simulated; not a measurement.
{"step": "O–H → H on another O, sought towards the channel's middle, in a cell of charge +1", "site": "one of the stack's own O atoms", "place": "0.7 Å into the amorphous InGaZnO₄ from interface 1, amorphous InGaZnO₄ under amorphous HfO₂", "stack": "amorphous HfO₂ on amorphous InGaZnO₄", "series": ["a proton's hop in amorphous InGaZnO₄, towards the channel's middle, in a stack of amorphous HfO₂ on amorphous InGaZnO₄, by its depth at interface 1, amorphous InGaZnO₄ under amorphous HfO₂"], "model": "The clean cell has 260 atoms and is 11.0 × 11.0 Å in the plane. It repeats 14 Å of amorphous InGaZnO₄ and 12 Å of amorphous HfO₂, with no vacuum. The periodic stack has 14 Å of amorphous InGaZnO₄ and 12 Å of amorphous HfO₂, with two abrupt interfaces and no hydrogen. Both glasses were melted and quenched together, with walls to keep their cations from mixing, on the learned potential NEP89, and then annealed on the learned potential PET-MAD, while a restraint kept the layers from polarising along the normal. This one was chosen from 8 that r²SCAN relaxed, by their energies, gaps, built-in fields and odd coordinations. r²SCAN aged it by keeping whichever of 280 local disturbances lowered it, and relaxed its atoms and its period at a fixed area. It is one model of many possible local structures.", "method": "Plane-wave PAW DFT in our DFT code, with waves that fade out about a cutoff of 510 eV and end at 561, the one k-point (¼, ¼, ¼) and 0.01 eV of Gaussian smearing. A model of springs sketched routes for this step, with its possible partners and the sides from which they meet. A learned potential followed those, and proposed 2 routes. The meta-GGA r²SCAN took a single point at each one's top, and relaxed the ends of each, with all atoms free in a fixed lattice. It ran a climbing-image nudged elastic band of five inner images on 1 of them. The screened hybrid HSE06 then relaxed that route's ends and band again. The values in the double range-separated hybrid HISS are single points on HSE06's structures. A charge's periodic images are removed by this study's own solution of Komsa and Pasquarello's model for layered dielectrics. A band edge is the bulk's in the same functional, lined up by the potential in its layer. Every functional's start, top and end were solved with a search for lower electronic states. This is one step at one site of one model, and another mechanism can be lower. The energies have no vibrations, tunnelling or temperature.", "known_errors": "Against 10 measured activation energies of H₂'s reaction with dangling bonds and of the H's loss, with zero-point terms, HSE06 was 0.35 eV off on average (16% of their size). That missed our marks, but beat predicting no change between like cases. The others' mean misses were: HISS 0.36 eV (17%), r²SCAN 0.39 eV (18%). At the Si and Ge of a channel, its barriers counted from H₂ in the gas were on average 0.33 eV too low (21%), and its energies to free an H atom 0.48 eV too high (18%). Some of the measured barriers count from H₂ dissolved in the oxide, which could move that first error by 0.1 eV (6%) either way. Those are all in Si, SiGe, SiC or SiO₂, and no other material's, passivant's or step's energy was checked. In 162 cases drawn at random, a wider search from another seed found a top over 0.1 eV lower in r²SCAN for 11, by up to 1.05 eV (65% of its barrier). In 124 cases, VASP's r²SCAN barrier on the same structures differed by 0.01 eV on average (0.9%).", "conventions": "The reaction energy is the end's less the start's. Each is this route's own local minimum, with the reactants or the products side by side, and their lowest form can lie well under it. Atoms keep their numbers in the clean stack, but for added ones and the site's own H, which follow those, and z runs across the layers. Each near atom is given in one periodic image, so a bond may cross the cell's edge. An IAO charge is an atom's charge in our DFT code's intrinsic atomic orbitals. This thin cell's gap is wider than the bulk's, so it can hold a carrier on atoms that it would leave in a thick layer.", "bonds_in_HSE06": {"broken": ["Zn48–O132", "O63–H261"], "formed": ["Zn48–O101", "O132–H261"]}, "barrier_eV": {"HSE06": 0.71, "HISS": 0.79, "r²SCAN": 0.65}, "reverse_barrier_eV": {"HSE06": 0.73, "HISS": 0.77, "r²SCAN": 0.71}, "reaction_energy_eV": {"HSE06": -0.02, "HISS": 0.02, "r²SCAN": -0.05}, "agreement_of_the_functionals": {"spread_of_the_barrier": "0.14 eV, or 20% of HSE06's barrier", "all_give_the_reaction_energy_one_sign": false}, "paths": {"HSE06": {"distance_along_it_angstrom": [0.0, 0.86, 1.85, 2.69, 3.25, 3.92, 4.56], "uncorrected_energy_eV": [0.0, 0.17, 0.29, 0.73, 0.35, 0.08, 0.0], "lengths_angstrom": {"Zn48–O101": [2.95, 2.37, 2.16, 2.15, 2.16, 2.19, 2.22], "Zn48–O132": [2.14, 2.81, 3.31, 3.54, 3.48, 3.42, 3.35], "O63–H261": [1.01, 0.98, 0.97, 1.27, 1.88, 2.37, 2.51], "O132–H261": [2.83, 2.54, 1.98, 1.18, 0.98, 0.97, 0.97]}}, "r²SCAN": {"distance_along_it_angstrom": [0.0, 0.88, 1.74, 2.61, 3.26, 3.74, 4.42], "uncorrected_energy_eV": [0.0, 0.13, 0.22, 0.67, 0.25, 0.05, -0.04], "lengths_angstrom": {"Zn48–O101": [2.91, 2.33, 2.15, 2.14, 2.15, 2.17, 2.2], "Zn48–O132": [2.16, 2.87, 3.3, 3.53, 3.47, 3.44, 3.36], "O63–H261": [1.02, 0.98, 0.98, 1.28, 1.99, 2.34, 2.51], "O132–H261": [2.82, 2.49, 2.02, 1.18, 0.98, 0.97, 0.98]}}}, "hydrogen's_vibrations_in_r²SCAN": {"moving_atoms_with_all_others_held": ["H261"], "harmonic_modes_per_cm": {"start": [1036, 1228, 2587], "top": ["1041i", 1366, 1567], "end": [766, 1017, 3452]}, "zero_point_energy_to_add_eV": {"barrier": {"H": -0.119, "D": -0.084}, "reverse_barrier": {"H": -0.143, "D": -0.101}, "reaction_energy": {"H": 0.024, "D": 0.017}}}, "rates": {"about": "Estimates as (kT/h) exp(−barrier/kT), with any zero-point term above, and with no entropy or tunnelling. They are for atoms that already lie as at that end, so the supply of a reactant isn't in them. A barrier under 0.15 eV has none, nor has a path with no top between its ends, or an end that is held or that lies over a dip. The isotope ratio is from the harmonic partition functions of the modes above. An error of 0.1 eV is a factor of 18 at 125 °C, and of 6 at 400 °C.", "forward at 125 °C": {"log10_per_second": {"HSE06": 5.4, "HISS": 4.4, "r²SCAN": 6.2}, "spread_in_decades": 1.8, "rate_over_that_with_D_for_every_moving_H": 2.9}, "forward at 400 °C": {"log10_per_second": {"HSE06": 8.7, "HISS": 8.1, "r²SCAN": 9.2}, "spread_in_decades": 1.1, "rate_over_that_with_D_for_every_moving_H": 2.0}, "reverse at 125 °C": {"log10_per_second": {"HSE06": 5.5, "HISS": 5.0, "r²SCAN": 5.7}, "spread_in_decades": 0.7, "rate_over_that_with_D_for_every_moving_H": 3.7}, "reverse at 400 °C": {"log10_per_second": {"HSE06": 8.8, "HISS": 8.5, "r²SCAN": 8.9}, "spread_in_decades": 0.4, "rate_over_that_with_D_for_every_moving_H": 2.4}}, "electrons_in_HSE06": {"gap of amorphous InGaZnO₄, eV": 2.62, "start": {"iao_charges": {"H261": 0.35, "O63": -0.83, "O132": -1.03}}, "top": {"iao_charges": {"H261": 0.35, "O63": -0.92, "O132": -0.9}}, "end": {"iao_charges": {"H261": 0.39, "O63": -0.96, "O132": -0.81}}}, "ends_in_HSE06": {"start": [{"atom": "H261", "bonds_angstrom": {"O63": 1.012}}, {"atom": "O63", "bonds_angstrom": {"H261": 1.012, "Hf147": 2.134, "In28": 2.186, "Zn55": 2.281}, "bond_angles_degrees": [81.2, 104.5, 110.6, 112.8, 117.1, 123.5]}, {"atom": "O132", "bonds_angstrom": {"Ga9": 1.81, "Zn58": 1.987, "Zn48": 2.136, "In28": 2.217}, "bond_angles_degrees": [79.8, 91.2, 99.3, 113.5, 122.0, 139.1]}], "end": [{"atom": "H261", "bonds_angstrom": {"O132": 0.971}}, {"atom": "O63", "bonds_angstrom": {"Hf147": 1.999, "Zn55": 2.02, "In28": 2.084}, "bond_angles_degrees": [112.9, 120.9, 125.2]}, {"atom": "O132", "bonds_angstrom": {"H261": 0.971, "Ga9": 1.906, "Zn58": 2.027, "In28": 2.366}, "bond_angles_degrees": [88.3, 96.6, 96.9, 101.6, 126.6, 137.4]}]}, "near_atoms_in_HSE06_angstrom": {"start": {"H261": [-0.53, -0.04, 0.96], "O132": [-0.28, 0.32, -1.83], "O63": [0.12, 0.7, 1.22], "In28": [0.93, 1.67, -0.56], "Zn58": [-1.87, 0.59, -0.68], "Zn55": [1.13, -1.05, 2.28], "O76": [1.82, -1.75, 0.68], "O104": [2.6, 0.52, -0.76], "O82": [-1.79, -1.01, 0.57], "Ga9": [-0.06, -1.17, -2.84], "Ga19": [2.49, -1.31, -1.01], "Hf147": [-1.05, 2.02, 2.43], "O259": [-2.64, 1.46, 1.06], "O90": [-1.06, 2.59, -1.16], "O250": [1.19, -2.25, -2.07], "Ga15": [-1.31, -2.78, 0.87], "O218": [-1.04, -3.26, -1.02], "O182": [-0.55, -2.3, 2.71], "Zn60": [-3.15, -0.4, 1.8], "O109": [-1.75, 0.2, 3.44], "O83": [-1.84, -1.63, -3.26], "O80": [1.51, 2.53, -2.53], "O65": [0.71, -0.44, -4.38], "Zn48": [-0.37, 2.12, -2.98], "O89": [0.44, 2.48, 3.73], "O101": [0.84, 4.34, -4.51]}, "top, those over 0.1 Å from the start": {"H261": [0.0, 0.0, 0.0], "O132": [-0.27, -0.07, -1.15], "O63": [0.2, 0.67, 1.06], "In28": [0.96, 1.79, -0.71], "Zn58": [-2.08, 0.23, -0.53], "Zn55": [0.98, -0.95, 2.13], "O76": [1.94, -1.72, 0.71], "O104": [2.56, 0.54, -0.86], "O82": [-2.45, -1.4, 0.54], "Ga9": [-0.05, -1.15, -2.65], "Hf147": [-0.93, 1.86, 2.33], "O259": [-2.62, 1.34, 1.06], "O90": [-0.88, 2.62, -1.48], "Ga15": [-1.4, -2.92, 0.91], "O182": [-0.56, -2.34, 2.6], "Zn60": [-3.16, -0.45, 1.99], "O83": [-1.82, -1.51, -3.13], "O80": [1.64, 2.57, -2.66], "O65": [0.68, -0.32, -4.17], "Zn48": [-0.22, 2.68, -3.36], "O89": [0.51, 2.4, 3.68], "O101": [0.71, 4.3, -4.43]}, "end, those over 0.1 Å from the start": {"H261": [0.09, -0.8, -0.66], "O132": [-0.15, -0.2, -1.38], "O63": [0.25, 0.88, 1.19], "Zn58": [-1.82, 0.55, -0.52], "Zn55": [0.87, -0.84, 2.05], "O76": [1.71, -1.75, 0.58], "O82": [-2.14, -1.19, 0.48], "Ga9": [-0.07, -1.35, -2.9], "Hf147": [-0.94, 1.96, 2.38], "O90": [-0.88, 2.47, -1.34], "O250": [1.26, -2.37, -2.16], "O80": [1.61, 2.48, -2.58], "Zn48": [-0.22, 2.57, -3.27], "O101": [0.73, 4.21, -4.41]}}, "run_times": ["r²SCAN relaxation in our DFT code (260 atoms): 120 s on 16 vCPUs (AMD EPYC).", "r²SCAN single point with a search for lower states in our DFT code, 4 runs (260 to 261 atoms): 162 to 267 s each on 32 vCPUs (AMD EPYC, Intel Xeon).", "sketches of the reaction's routes from a model of springs: 6 s on 2 vCPUs (AMD EPYC).", "searches for saddles and their ends with a learned potential, and not DFT (261 atoms): 11 s on one shared H100.", "r²SCAN single point in our DFT code, 2 runs (261 atoms): 66 to 87 s each on 16 vCPUs (AMD EPYC).", "r²SCAN relaxation of a reaction's end in our DFT code, 4 runs (261 atoms): 138 to 317 s each on 16 vCPUs (AMD EPYC, Intel Xeon).", "r²SCAN elastic band in our DFT code (261 atoms): 563 s on 32 vCPUs (AMD EPYC).", "HSE06 relaxation in our DFT code (260 atoms): 395 s on 32 vCPUs (AMD EPYC).", "HSE06 single point with a search for lower states in our DFT code, 3 runs (260 to 261 atoms): 63 to 70 s each on one H100.", "HSE06 relaxation of a reaction's end in our DFT code, 2 runs (261 atoms): 20 to 26 s each on one H200.", "HSE06 elastic band in our DFT code (261 atoms): 123 s on one H200.", "HSE06 single point with a search for lower states in our DFT code (261 atoms): 60 s on one H200.", "HISS single point with a search for lower states in our DFT code (261 atoms): 88 s on one H100.", "HISS single point with a search for lower states in our DFT code, 3 runs (260 to 261 atoms): 82 to 98 s each on one H200.", "r²SCAN displacements of hydrogen in our DFT code, 3 runs (261 atoms): 258 to 440 s each on 16 vCPUs (AMD EPYC, Intel Xeon)."]}